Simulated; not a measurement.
{"formula": "BaSr2VF8", "space_group": "P2/m", "property": "electric field gradients and quadrupole couplings", "method": {"name": "r²SCAN+U (U = 1 eV on V)", "program": "dft", "known_error": "In our tests on 74 crystals, none a known magnet or with a U, 83 quadrupole couplings lay typically 10% from the measured ones, but small ones can be far off, and in four salts with nearly degenerate d orbitals Fe's Mössbauer splittings were mostly 1.6 to 3 times too large."}, "notes": ["The gradients are for atoms at rest. Vzz is the tensor's principal value of largest size. A coupling is the size of eQVzz/h, for the isotope's tabulated quadrupole moment Q (Stone, IAEA, INDC(NDS)-0833, 2021). A site's number counts its element's sites in the structure's order.", "The gradients are those of the magnetic state, whose order, uneven filling of the orbitals or slight distortion can give a site a gradient or an asymmetry that the structure's symmetry forbids. Where it makes a site's atoms differ, the largest is given. An NQR line leaves out the hyperfine field of that order, which would split it.", "The remaining notes are on the crystal's structure and ground state.", "In our tests on five chlorides and bromides, the gap in r²SCAN with a U was up to 1.5 eV too narrow. We have tested no fluoride, whose gap may be several eV too narrow.", "r²SCAN+U can choose the wrong magnetic order, or give one to a crystal that really has none."], "values": {"sites": {"Ba": {"Vzz_1e21_V_per_m2": 6.19, "asymmetry": 0.41, "isotope": "137Ba", "quadrupole_coupling_size_MHz": 35.4, "highest_NQR_line_MHz": 18.2}, "Sr": {"Vzz_1e21_V_per_m2": 4.01, "asymmetry": 0.35, "isotope": "87Sr", "quadrupole_coupling_size_MHz": 29.6, "highest_NQR_line_MHz": 4.89}, "V": {"Vzz_1e21_V_per_m2": -2.55, "asymmetry": 0.05, "Vzz_axis": "towards a neighbouring F", "isotope": "51V", "quadrupole_coupling_size_MHz": 3.21, "highest_NQR_line_MHz": 0.687}, "F1": {"Vzz_1e21_V_per_m2": -1.21, "asymmetry": 0.41}, "F2": {"Vzz_1e21_V_per_m2": 4.32, "asymmetry": 0.22}, "F3": {"Vzz_1e21_V_per_m2": 3.55, "asymmetry": 0.31}}}, "structure": {"cell": {"a": 4.273, "b": 7.928, "c": 5.658, "beta": 95.15}, "sites": [["Ba", "1a", 0, 0, 0], ["Sr", "2l", 0.5, 0.2683, 0.5], ["V", "1b", 0, 0.5, 0], ["F", "2m", 0.4807, 0, 0.7329], ["F", "2n", 0.4207, 0.5, 0.2256], ["F", "4o", 0.0424, 0.286, 0.7572]], "relaxed_in": "r²SCAN+U (U = 1 eV on V)", "starting_structure": "a calculated one from the Alexandria database"}, "ground_state": {"method": "r²SCAN+U", "program": "dft", "energy_above_hull_meV_per_atom": 83, "magnetic_order": "antiferromagnetic"}, "notes_on_the_results": {"notes": ["By Löwdin's projections, V's d orbitals hold 3.42 electrons, and dxy + dx²−y² − (dxz + dyz)/2 − dz² is +0.06, with z along the axis of Vzz. These counts move charge from anions to cations, so they compare only between sites with like neighbours, and to about 0.03 electron. A positive imbalance makes Vzz more positive, but uneven p orbitals, which aren't counted, often outweigh it."]}, "run_times": {"this_property": ["r²SCAN+U single point with electric field gradients (24 atoms, 120 k-points, spin-polarised): 23 s on 16 vCPUs (AMD EPYC).", "r²SCAN+U single point (24 atoms, 120 k-points, spin-polarised): 31 s on 16 vCPUs (AMD EPYC).", "Together these used 14 vCPU-minutes."]}}